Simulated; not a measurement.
{"formula": "SrCu4Si", "space_group": "Cmmm", "property": "plasma frequency and Fermi velocity", "method": {"name": "r²SCAN", "program": "The DFT code and BoltzTraP2 26.3.1", "known_error": "In our tests on 28 metals, its plasma frequencies missed the measured ones by 13% in the median and were mostly too high, most of all in the magnets Fe and FeSn, at 1.7 and 2.6 times the measured."}, "notes": ["BoltzTraP2 interpolated the bands from 910 irreducible k-points. The sums over the Fermi surface are at 300 K, without spin–orbit coupling. The plasma frequency is Drude's, unscreened. All electrons are taken to have one mean free path λ, which isn't calculated. Correlations that make electrons heavier are left out."], "structure": {"cell": {"a": 5.373, "b": 8.715, "c": 4.023}, "sites": [["Sr", "2a", 0, 0, 0], ["Cu", "4f", 0.25, 0.25, 0.5], ["Cu", "4i", 0, 0.346, 0], ["Si", "2c", 0.5, 0, 0.5]], "relaxed_in": "r²SCAN", "starting_structure": "a calculated one from the Alexandria database"}, "values": {"plasma_frequency_eV": 5.8, "rms_fermi_velocity_1e5_m_per_s": 6.95, "resistivity_times_mean_free_path_1e-16_ohm_m2": 11.0, "lowest_plasma_frequency_eV": 4.62, "highest_plasma_frequency_eV": 6.48, "resistivity_times_mean_free_path_along_best_axis_1e-16_ohm_m2": 9.02, "resistivity_times_mean_free_path_along_worst_axis_1e-16_ohm_m2": 15.8}, "ground_state": {"method": "r²SCAN", "program": "dft", "energy_above_hull_meV_per_atom": 47, "magnetic_order": "none"}, "notes_on_the_results": {"notes": ["The plasma frequency is 6.48 eV along c, 6.13 along b and 4.62 along a, with a root mean square of 5.80. On their own k-mesh, these sums have 0.42 states per eV and atom at the Fermi level.", "The resistivity times λ is 9.02 × 10⁻¹⁶ Ω m² along c, 10.0 along b and 15.8 along a, with a harmonic mean of 11.0."]}, "run_times": {"this_property": ["r²SCAN single point with band energies, 3 runs (6 atoms, 504 k-points): from 22 s (bands at 138 k-points) to 33 s (bands at 320 k-points) on 4 vCPUs (AMD EPYC), summing to 78 s.", "r²SCAN single point with band energies, 2 runs (6 atoms, 504 k-points): 8 s (bands at 347 k-points) and 10 s (bands at 910 k-points) on 16 vCPUs (AMD EPYC).", "BoltzTraP2, band interpolation and Boltzmann transport, 3 runs (6 atoms, 4 bands): from 12 s (138 irreducible k-points) to 15 s (910 irreducible k-points) on 4 vCPUs (AMD EPYC), summing to 39 s.", "Together these used 13 vCPU-minutes."]}}